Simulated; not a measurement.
{"material": "amorphous Sb₄₂Te₅₈", "nominal_atomic_percent": {"Sb": 42.0, "Te": 58.0}, "how_its_cells_were_made": "A learned potential (a NEP) cooled 6 melts of about 100 atoms (starting temperature 1200 K) at 0.7 to 6.3 K/ps, under 0.3 GPa, and another, PET-MAD, annealed them. VASP, in r²SCAN+rVV10 without spin, then relaxed each glass's atoms and volume at 0 K. The melts were cooled under a load, which was chosen to bring six trial glasses near their measured densities. So fast a quench leaves more disorder than a real glass has, and the composition may really crystallise or unmix.", "cell": "Number 2 of 6. One cell's values scatter about the glass's.", "atoms_in_the_cell": {"Sb": 42, "Te": 58}, "structure": {"method": "A learned potential's quench, last relaxed in r²SCAN+rVV10 by our DFT code.", "cubic_cell_side_angstrom": 15.219, "positions_angstrom": {"Sb": [[1.91, 4.1, 12.44], [8.82, 10.35, 4.41], [2.29, 11.3, 5.66], [1.7, 14.87, 7.85], [0.02, 14.72, 3.95], [6.35, 4.49, 2.45], [5.6, 4.07, 6.09], [7.28, 4.95, 12.98], [1.38, 0.79, 14.9], [11.01, 7.51, 8.71], [6.16, 8.76, 13.41], [9.57, 6.5, 6.38], [4.82, 1.56, 12.63], [7.73, 0.16, 8.99], [0.53, 10.78, 1.77], [9.36, 7.33, 0.04], [1.98, 7.28, 6.65], [5.54, 11.72, 2.12], [13.77, 7.34, 11.36], [11.13, 1.87, 10.09], [13.38, 11.08, 13.19], [11.24, 9.53, 0.42], [14.0, 4.81, 8.22], [13.94, 6.05, 14.03], [12.91, 10.85, 4.85], [3.65, 7.49, 4.22], [10.29, 12.76, 7.31], [0.97, 4.34, 2.25], [15.17, 11.01, 9.34], [6.23, 6.63, 9.42], [10.18, 3.4, 0.45], [4.42, 0.22, 5.14], [7.93, 10.36, 9.77], [12.64, 15.1, 7.33], [13.36, 6.38, 4.29], [8.9, 0.02, 12.84], [2.98, 11.78, 13.54], [4.42, 14.19, 14.31], [15.05, 14.72, 11.49], [3.49, 0.13, 1.54], [7.28, 0.37, 2.13], [11.87, 14.66, 0.26]], "Te": [[2.67, 13.02, 2.9], [11.39, 1.48, 13.48], [9.38, 5.69, 2.28], [0.56, 12.85, 14.6], [7.52, 12.46, 7.57], [1.66, 1.34, 5.5], [8.13, 4.74, 8.1], [1.79, 12.97, 10.39], [14.54, 3.31, 13.25], [14.45, 1.29, 9.19], [0.55, 4.96, 5.01], [10.49, 12.7, 4.44], [4.04, 13.3, 7.03], [4.76, 10.05, 4.68], [6.09, 14.38, 11.08], [13.45, 12.3, 2.42], [4.28, 8.61, 11.3], [5.54, 6.35, 14.75], [15.04, 12.96, 6.8], [10.71, 5.38, 13.64], [13.59, 7.55, 7.47], [7.47, 2.64, 14.85], [14.74, 1.34, 1.73], [10.35, 1.68, 7.37], [10.42, 12.78, 14.09], [1.52, 6.76, 13.95], [8.18, 7.62, 11.37], [11.86, 4.88, 10.08], [7.74, 2.59, 4.09], [3.62, 5.29, 7.87], [11.24, 9.25, 12.67], [6.38, 6.72, 4.31], [2.45, 1.43, 11.08], [3.28, 3.04, 14.89], [6.88, 13.16, 15.05], [11.16, 8.78, 3.79], [7.99, 10.14, 1.78], [10.0, 14.2, 10.37], [10.16, 0.55, 2.25], [4.99, 1.65, 7.55], [5.4, 11.22, 10.94], [3.9, 3.47, 3.74], [2.66, 9.81, 8.08], [8.47, 2.4, 10.92], [11.61, 10.4, 7.96], [0.73, 5.89, 10.1], [13.09, 12.67, 10.75], [13.03, 1.09, 4.88], [0.33, 9.27, 4.33], [6.98, 13.71, 4.28], [13.32, 4.71, 1.93], [0.33, 9.57, 11.91], [13.97, 8.79, 0.44], [3.96, 9.94, 0.26], [2.11, 6.9, 1.48], [5.19, 4.11, 11.19], [11.58, 4.6, 5.66], [6.84, 8.83, 7.71]]}}, "density": {"method": "The volume that VASP's r²SCAN+rVV10 gave after the learned potential's quench.", "known_error": "It was about 4% under the measured density in 32 chalcogenide glasses and films.", "g_per_cm3": 5.9}, "thermal_conductivity": {"method": "Calculated by the harmonic theory of Allen and Feldman, in r²SCAN+rVV10 without spin, by our plane-wave PAW DFT code. That relaxed the cell's atoms again at its volume, to 0.003 eV/Å, and found its force constants by perturbation theory, at 300 eV and Γ. They were interpolated to 4×4×4 wavevectors, with the long-ranged forces of the Born charges. A mode's diffusivity sums its couplings to the others by the heat flux, and we gave that sum's delta function a Gaussian's standard deviation of 0.27 meV, which is four spacings of the lower half of the modes. The modes have Bose–Einstein statistics, and the structure is frozen at every temperature. Anharmonicity, the long free paths of sound waves, any electrons' heat and a film's interfaces are left out.", "known_error": "It usually reads low, and it failed its check on changes. For about 35 chalcogenide glasses and films at room temperature, it gave a median of about 0.75 of the measured value, and 0.6 to 1.15 for eight in ten. Most bulk selenides read about 0.7, as did Ge₂Sb₂Te₅, the best-measured film, while one laboratory's films and two Te-rich glasses mostly read high. It followed the changes among bulk Ge–Ga–Se glasses, but among like tellurides it did worse than assuming none. Other temperatures are unchecked, and many such glasses soften or crystallise below 600 K.", "cautions": ["Some of these results are doubtful; see the notes after them."], "at_300_k_w_per_m_k": 0.186, "along_x_y_and_z_at_300_k_w_per_m_k": [0.166, 0.212, 0.18], "by_temperature_w_per_m_k": {"100 K": 0.172, "150 K": 0.18, "200 K": 0.184, "250 K": 0.185, "300 K": 0.186, "400 K": 0.187, "500 K": 0.187, "600 K": 0.187}, "notes_on_the_results": {"cautions": ["In this cell, some interpolated modes away from Γ are imaginary, and are left out."]}}, "dielectric_response": {"method": "Perturbation theory in r²SCAN+rVV10 by our DFT code, on one shifted k-point, with the ions' part from the harmonic modes at Γ. One soft mode can dominate that part in a cell.", "known_error": "These weren't checked against measurements, and defect levels in a quenched cell's gap can inflate them. In 99 chalcogenide cells the electronic constant was a median 6% above that of a method in VASP, and the static one 9%. In this cell, the program warned that the k-points may be too few for this response.", "electronic_dielectric_constant": 21.1, "static_dielectric_constant": 78.3, "mean_born_charges_e": {"Sb": 3.57, "Te": -2.58}}, "notes_on_the_results": {"remarks": ["5 of the 6 melts showed Bragg peaks at first, and ended amorphous only when cooled again, faster."]}, "run_times": ["r²SCAN+rVV10 relaxation, perturbation theory with a field and Allen–Feldman sums in our DFT code (100 atoms): 3,240 s on 16 vCPUs (AMD EPYC)."]}